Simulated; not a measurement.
{"formula": "CuSbS3", "space_group": "R-3", "property": "point defect", "of": {"defect": "S on Sb's site"}, "method": {"name": "HSE06 supercell at one k-point, with the atoms held where r²SCAN+rVV10 left them after a search in PBEsol, and corrected for its size", "program": "VASP 6.6.1, with our DFT code for the band gap and the permittivities, and pydefect 0.10.1 for the correction"}, "notes": ["Only the nearest neighbours are listed, so longer bonds may be left out.", "The remaining notes are on the crystal's structure and ground state.", "r²SCAN+rVV10 puts Cu's and Ag's filled d levels too high, so such a compound's gap is typically 0.6 to 1.1 eV too narrow, and can close."], "caution": "Some of these results are doubtful; see the notes after them.", "values": {"host_band_gap_eV": 0.87, "stable_charges": [0, -1], "further_charges_may_be_stable": true, "transition_levels": [{"charges": "0/-1", "above_valence_band_eV": null, "below_conduction_band_eV": null}]}, "structure": {"cell": {"a": 6.282, "c": 18.16}, "sites": [["Cu", "6c", 0, 0, 0.0752], ["Sb", "6c", 0, 0, 0.3345], ["S", "18f", 0.0033, 0.3522, 0.9168]], "relaxed_in": "r²SCAN+rVV10", "starting_structure": "a calculated one from the Alexandria database"}, "ground_state": {"method": "r²SCAN+rVV10", "program": "our DFT code", "energy_above_hull_meV_per_atom": 38, "magnetic_order": "none"}, "notes_on_the_results": {"notes": ["Charges from +1 to −1 were calculated, in a supercell of 60 atoms whose images lie 11.3 Å apart. There, at one mean-value k-point, away from Γ, VASP relaxed ten defect structures with PBEsol, and then, with r²SCAN+rVV10, the best at each charge that the defect held. A relaxation stops, often at its first step in the second functional, once it is predicted to gain under 4 meV more in the first or 8 meV in the second, and that gain is counted. One that runs out of steps may have up to 50 meV left. The size correction (after Kumagai and Oba) uses a static permittivity of 7.3 to 18.4 by axis, from our DFT code's perturbation theory with r²SCAN. That functional gives this crystal a direct gap of only 0.34 eV, so the permittivity is a rough one, from a coarse k-mesh that avoids the points of high symmetry.", "VASP then ran HSE06 on two of the defect's structures and on the perfect cell, with the atoms held. Those are the states that were stable in r²SCAN or might become so, and the hybrid hasn't tested any other charge. The valence-band top is the perfect cell's highest level, moved by r²SCAN's step from its k-point to the true top, and the gap of 0.9 eV is HSE06's by our DFT code. These values leave out spin–orbit coupling, which narrows the ground state's gap by 0.02 eV.", "A carrier that is widely spread in r²SCAN isn't shown to be localised in the hybrid. In so small a cell its exchange with itself and the size correction then make its level too deep, so that isn't settled. In our tests such acceptors came out 0.15 to 0.35 eV deeper than measured.", "As the Fermi level rises through the gap, the defect's charge goes from 0 to −1. (0/−1) isn't settled, and came out 0.29 eV above the valence-band top and 0.58 eV below the conduction-band bottom. No positive state was found to be stable in the gap.", "Counting from the valence-band top, the study from r²SCAN+rVV10's energies, in the same gap, has (0/−1) shallow, about 0.06 eV from the valence-band top by a hydrogen-like model. Not all of that study's levels are settled.", "At a charge of 0, with one unpaired electron, it has 6 S at 2.40 to 2.47 Å, where Sb had 6 S at 2.54 Å. At a charge of −1, it has 6 S at 2.42 to 2.48 Å, where Sb had 6 S at 2.54 Å.", "The study in r²SCAN has this doubt. By a count of its electrons it could be a donor, but no run at a positive charge gave a state that is counted. r²SCAN's valence band lies above HSE06's, and may cover a donor level. So any level near that band may be wrong, and a positive charge may be stable."], "on_the_method": {"known_error": "This sort of defect wasn't checked systematically, but donors' levels deeper than 0.1 eV were 0.3 eV from measured ones on average, and anion vacancies' 0.5 eV."}}, "run_times": {"this_property": ["Our DFT code, r²SCAN single point, 2 runs (10 atoms): 8 s (4×4×4 k-mesh) and 12 s (200 k-points) on 4 vCPUs (AMD EPYC).", "Our DFT code, r²SCAN single point with band energies (10 atoms, 100 k-points, bands at 112 k-points): 9 s on 16 vCPUs (AMD EPYC).", "Our DFT code, r²SCAN single point with band energies (10 atoms, 100 k-points, bands at 13 k-points): 15 s on 4 vCPUs (AMD EPYC).", "Our DFT code, HSE06 single point with band energies (10 atoms, 81 k-points, bands at 2 k-points): 77 s on 16 vCPUs (AMD EPYC).", "Our DFT code, HSE06 single point (10 atoms, 81 k-points): 57 s on 16 vCPUs (AMD EPYC).", "Our DFT code, r²SCAN single point with band energies (10 atoms, 98 k-points, bands at 4 k-points): 6 s on 4 vCPUs (AMD EPYC).", "Our DFT code, r²SCAN DFPT permittivity and Born charges with their ground state (10 atoms, 50 k-points): 2.4 min on 16 vCPUs (AMD EPYC).", "Our DFT code, r²SCAN DFPT Γ-point phonons with their ground state (10 atoms, 50 k-points): 8.3 min on 16 vCPUs (AMD EPYC).", "pydefect, finite-size charge corrections, 10 runs: 2 to 3 s each on 4 vCPUs (AMD EPYC), summing to 24 s.", "Its runs, timed or not, include those on the perfect crystal, and the semilocal search for the defect's structures."]}}